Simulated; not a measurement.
{"formula": "PbMgMn2F8", "space_group": "Cmmm", "property": "orbital make-up of the electronic states", "method": {"name": "r²SCAN+U (U = 1.7 eV on Mn), with Löwdin's projections of the states", "program": "our DFT code", "known_error": "In our tests on eleven compounds of Cr to Ni, VASP's U, which acts on other orbitals than our DFT code's, gave the d states 1 to 9 points more of the valence edge, in one made the lowest empty state another band's, and moved the d states' centre up by up to 0.4 eV and the anion's p down by up to 0.6 in the five where those were compared, while another choice of orbitals often changes a share by 10 to 60% of itself."}, "notes": ["Our DFT code projects the states on free atoms' orbitals, made orthogonal by Löwdin's method, and our own script averages over energy, so counts and shares are approximate.", "A shell's centre is the mean energy of the middle 80% of its filled states, over all its element's atoms, and its marks are the means around their 10% and 90% points. Its count includes its share of the bonds, so a formally empty shell has one too.", "What a shell has below the lowest energy that is counted, as in the 2s bands of N, O and F, is left out, so its count can be short.", "Energies are from the valence-band top, and states are counted down to −12 eV, or −17 for Pb 6s. A shell may have gaps between its marks, so its centre is a mean and needn't be a level. Weight in a distant band can pull a mark far out, and the centre too.", "The U lowers the filled states of the shell that it acts on and raises the empty ones, so these figures depend on its size.", "The shares of the highest filled and the lowest empty state are means over any states that are degenerate with them. Those within 0.3 eV can differ, since a flatter band nearby can outweigh that state.", "The rest of the states lies in shells that aren't named, such as most elements' outer s, or in no orbital, as between the atoms. Most metals' empty p shells aren't projected on, so their neighbours' counts and shares take in part of that weight.", "These states are calculated without spin–orbit coupling, which would split Pb 6p.", "The remaining notes are on the crystal's structure and ground state.", "In our tests on five chlorides and bromides, the gap in r²SCAN with a U was up to 1.5 eV too narrow. We have tested no fluoride, whose gap may be several eV too narrow.", "With spin–orbit coupling a gap in r²SCAN+U is usually too narrow, so it needn't be nearer the real one than the gap without.", "r²SCAN+U can choose the wrong magnetic order, or give one to a crystal that really has none."], "values": {"filled_shells": {"Pb 6s": {"electrons_per_atom": 1.9, "centre_eV": -5.22, "lower_mark_eV": -7.7, "upper_mark_eV": -1.0}, "Pb 6p": {"electrons_per_atom": 0.6, "centre_eV": -4.75, "lower_mark_eV": -5.6, "upper_mark_eV": -3.1}, "Mn 3d": {"electrons_per_atom": 5.1, "centre_eV": -1.73, "lower_mark_eV": -4.8, "upper_mark_eV": -0.2}, "F 2p": {"electrons_per_atom": 5.7, "centre_eV": -4.06, "lower_mark_eV": -5.4, "upper_mark_eV": -2.4}}, "shares_within_0.3_eV_of_the_valence_band_top_percent": {"Mn 3d": 66, "F 2p": 29, "Pb 6s": 2, "the rest": 2}, "shares_within_0.3_eV_of_the_conduction_band_bottom_percent": {"Pb 6p": 69, "F 2p": 10, "Mn 3d": 1, "the rest": 20}, "shares_of_the_highest_filled_state_percent": {"Mn 3d": 66, "F 2p": 31, "Pb 6s": 1, "the rest": 2}, "shares_of_the_lowest_empty_state_percent": {"Pb 6p": 69, "F 2p": 9, "Mn 3d": 1, "the rest": 22}}, "structure": {"cell": {"a": 6.919, "b": 7.141, "c": 6.847}, "sites": [["Pb", "2a", 0, 0, 0], ["Mg", "2d", 0, 0, 0.5], ["Mn", "4l", 0, 0.5, 0.2678], ["F", "4i", 0, 0.3311, 0], ["F", "4j", 0, 0.2919, 0.5], ["F", "8o", 0.2, 0, 0.2925]], "relaxed_in": "r²SCAN+U (U = 1.7 eV on Mn)", "starting_structure": "a calculated one from the Alexandria database"}, "ground_state": {"method": "r²SCAN+U", "program": "our DFT code", "energy_above_hull_meV_per_atom": 60, "magnetic_order": "antiferromagnetic"}, "run_times": {"this_property": ["Our DFT code, r²SCAN+U single point with density of states (12 atoms, 100 k-points, 968-point k-mesh for the density of states, spin-polarised): 99 s on 16 vCPUs (Intel Xeon)."]}}